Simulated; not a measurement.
{"formula": "BaV2O6", "space_group": "C2/m", "property": "surface energy and band edges", "of": {"face": "(1 1 0)", "termination": "O, with VO at 0.36 Å beneath it as cut"}, "method": {"name": "r²SCAN on a slab", "program": "dft"}, "notes": ["The cut breaks 4.7 Ba–O (2.63 Å) and 4.7 V–O (1.95 Å) bonds per nm², for the two new faces together.", "The slab is bare and stoichiometric. A learned potential (PET-OMat) chose its cut and starting positions, from which r²SCAN relaxed it, with its middle held.", "The remaining notes are on the crystal's structure and ground state.", "In our tests on thirteen oxides of pentavalent V, the gap in r²SCAN was from 13% narrower than the measured one to 30% wider, and more often wider."], "caution": "Some of these results are doubtful; see the notes after them.", "structure": {"cell": {"a": 11.027, "b": 3.754, "c": 7.477, "beta": 102.52}, "sites": [["Ba", "2a", 0, 0, 0], ["V", "4i", 0.2341, 0, 0.6564], ["O", "4i", 0.0984, 0, 0.7062], ["O", "4i", 0.2485, 0, 0.4015], ["O", "4i", 0.3436, 0, 0.8507]], "relaxed_in": "r²SCAN", "starting_structure": "a guess, made by putting other elements into another crystal's structure, and relaxing or resizing it with learned potentials", "slab": {"atoms": 54, "thickness_A": 21.3, "surface_cell": {"a": 5.82, "b": 7.48, "gamma": 101.8}}}, "values": {"surface_energy_J_per_m2": null, "ionisation_energy_eV": null, "electron_affinity_eV": null}, "ground_state": {"method": "r²SCAN", "program": "dft", "energy_above_hull_meV_per_atom": 72, "magnetic_order": "none"}, "notes_on_the_results": {"notes": ["More than 3.5 Å below the face, neighbouring atoms move 0.5 Å against each other as the slab relaxes, so it may no longer be a piece of this crystal. So its figures are unreliable, and none is given as a value.", "The remaining notes are on the crystal's structure and ground state.", "The crystal lies 72 meV per atom above another structure of this formula, one from the Materials Project in space group C222."], "on_the_method": {"known_error": "None applies, since it gives no value."}}, "run_times": {"this_property": ["The learned potential PET-OMat, first guess at the structure, which DFT may not use (9 atoms): 11 s on 4 vCPUs (AMD EPYC).", "The learned potential PET-OMat, screening and relaxations of candidate slabs, 4 runs (at most 128 atoms): from 86 s (1 face) to 8.8 min (14 faces) on 16 vCPUs, summing to 14 min.", "r²SCAN relaxation in a fixed cell, 6 runs (cell with vacuum): from 17 s (27 atoms, 10 k-points, 10 steps) to 45 s (81 atoms, 6 k-points, 9 steps) on 16 vCPUs (AMD EPYC), summing to 2.9 min.", "r²SCAN single point, 6 runs (cell with vacuum): from 16 s (54 atoms, 4 k-points) to 21 s (81 atoms, 6 k-points) on 16 vCPUs (AMD EPYC), summing to 1.8 min.", "r²SCAN single point, 5 runs: from 10 s (9 atoms, 84 k-points) to 33 s (27 atoms, 18 k-points, cell with vacuum) on 4 vCPUs (AMD EPYC), summing to 85 s.", "r²SCAN single point with band energies, 3 runs (cell with vacuum): from 40 s (45 atoms, 18 k-points, bands at 32 k-points) to 48 s (81 atoms, 6 k-points, bands at 17 k-points) on 16 vCPUs (AMD EPYC), summing to 2.3 min.", "r²SCAN single point with band energies, 2 runs (9 atoms, bands at 1 k-point): 6 s (36 k-points) and 8 s (48 k-points) on 4 vCPUs (AMD EPYC).", "HSE06 single point with band energies (9 atoms, 36 k-points, bands at 4 k-points): 12 s on 16 vCPUs (AMD EPYC).", "HSE06 single point, 2 runs (cell with vacuum): 31 s (27 atoms, 8 k-points) and 79 s (54 atoms, 4 k-points) on 16 vCPUs (AMD EPYC).", "Together these used 6.3 vCPU-hours.", "These runs were for 3 cuts of its faces together."]}}